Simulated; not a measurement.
{"formula": "La2Pt3CuAs4", "space_group": "P-4m2", "property": "plasma frequency and Fermi velocity", "method": {"name": "r²SCAN", "program": "The DFT code and BoltzTraP2 26.3.1", "known_error": "In our tests on 28 metals, its plasma frequencies missed the measured ones by 13% in the median and were mostly too high, most of all in the magnets Fe and FeSn, at 1.7 and 2.6 times the measured."}, "notes": ["BoltzTraP2 interpolated the bands from 1680 irreducible k-points. The sums over the Fermi surface are at 300 K, without spin–orbit coupling. The plasma frequency is Drude's, unscreened. All electrons are taken to have one mean free path λ, which isn't calculated. Correlations that make electrons heavier are left out."], "structure": {"cell": {"a": 4.468, "c": 9.794}, "sites": [["La", "2g", 0, 0.5, 0.2483], ["Pt", "1a", 0, 0, 0], ["Pt", "2g", 0, 0.5, 0.6169], ["Cu", "1b", 0.5, 0.5, 0], ["As", "1c", 0.5, 0.5, 0.5], ["As", "1d", 0, 0, 0.5], ["As", "2g", 0, 0.5, 0.8724]], "relaxed_in": "r²SCAN", "starting_structure": "a calculated one from the Alexandria database"}, "values": {"plasma_frequency_eV": 3.45, "rms_fermi_velocity_1e5_m_per_s": 5.64, "resistivity_times_mean_free_path_1e-16_ohm_m2": 25.6, "lowest_plasma_frequency_eV": 2.28, "highest_plasma_frequency_eV": 3.9, "resistivity_times_mean_free_path_along_best_axis_1e-16_ohm_m2": 20.3, "resistivity_times_mean_free_path_along_worst_axis_1e-16_ohm_m2": 53.7}, "ground_state": {"method": "r²SCAN", "program": "dft", "energy_above_hull_meV_per_atom": 85, "magnetic_order": "none"}, "notes_on_the_results": {"notes": ["The plasma frequency is 3.90 eV in the ab plane and 2.28 along c, with a root mean square of 3.45. On their own k-mesh, these sums have 0.28 states per eV and atom at the Fermi level.", "The resistivity times λ is 20.3 × 10⁻¹⁶ Ω m² in the ab plane and 53.7 along c, with a harmonic mean of 25.6."]}, "run_times": {"this_property": ["r²SCAN single point with band energies (10 atoms, 256 k-points, bands at 50 k-points): 41 s on 4 vCPUs (Intel Xeon).", "r²SCAN single point with band energies, 9 runs (10 atoms, 256 k-points): from 26 s (bands at 126 k-points) to 88 s (bands at 840 k-points) on 16 vCPUs (Intel Xeon), summing to 7.7 min.", "BoltzTraP2, band interpolation and Boltzmann transport, 5 runs (10 atoms): from 3 s (6 bands, 50 irreducible k-points) to 18 s (6 bands, 1,680 irreducible k-points) on 4 vCPUs (AMD EPYC), summing to 36 s.", "Together these used 2.1 vCPU-hours."]}}